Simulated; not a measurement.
{"formula": "CoSb3", "space_group": "Im-3", "property": "the gap's shift by zero-point motion and by warming, and its slope", "method": {"name": "the gap with temperature, starting from the crystal as relaxed in r²SCAN", "program": "VASP 6.6.1; our DFT code; the learned potential PET-OMAD; the learned potential PET-MAD", "settings": {"functional": "r2SCAN"}, "run_in": "r²SCAN", "in_general": "Second-order perturbation theory (Allen, Heine and Cardona, non-adiabatic) shifts the ground state's band edges by PBEsol's or r²SCAN's harmonic phonons, corrected for long polar waves. Thermal expansion comes from a learned potential, which relaxes the crystal itself, and its effect from the ground state's method. Anharmonicity, spin–orbit coupling and excitons are omitted. PBE's zero-point shifts mostly lie within 25% of measured ones (Miglio and others, 2020), and slopes are usually too gentle. A run that names no functional takes r²SCAN where the tool allows that for the crystal, and otherwise PBEsol. In our tests on 15 crystals, r²SCAN's zero-point shifts were 40% over measured ones at the median. PBEsol's shifts are ABINIT's or Quantum ESPRESSO 7.5's, with our own pseudopotentials. r²SCAN's are VASP's, from displaced supercells. Our scripts join the sums and work out α, the expansion, supercells' force constants and, outside ABINIT, the longest waves."}, "values": {"zero-point_shift_of_the_gap_with_r²SCAN's_phonons_in_meV": null, "shift_of_the_gap_at_300_K_from_the_static_crystal's_with_r²SCAN's_phonons_in_meV": null, "change_of_the_gap_with_temperature_near_300_K_with_r²SCAN's_phonons_in_meV/K": null, "change_of_the_gap_with_temperature_near_300_K_at_a_fixed_lattice_with_r²SCAN's_phonons_in_meV/K": null, "zero-point_shift_of_the_gap_at_a_fixed_lattice_with_r²SCAN's_phonons_in_meV": null, "shift_of_the_gap_at_300_K_at_a_fixed_lattice_with_r²SCAN's_phonons_in_meV": null, "band_gap_at_300_K_with_r²SCAN's_phonons_in_eV": null, "Fröhlich_coupling_α_of_the_more_strongly_coupled_carrier_with_r²SCAN's_phonons": null}, "structure": {"cell": {"a": 9.056}, "sites": [["Co", "8c", 0.25, 0.25, 0.25], ["Sb", "24g", 0, 0.1586, 0.334]], "relaxed_in": "r²SCAN", "starting_structure": "a measured one from the Crystallography Open Database"}, "notes_on_the_results": {"notes": ["The gap with temperature, by the non-adiabatic theory of Allen, Heine and Cardona in VASP, with r²SCAN's electrons and harmonic phonons in the ground state's own cell: no result. The long polar waves need the crystal's Born charges, which couldn't be had. The response to a field didn't converge with the k-points."]}, "run_times": {"this_calculation": ["Our DFT code, r²SCAN single point, 8 runs (16 atoms, 5×5×5 k-mesh): 17 to 28 s each on 4 vCPUs (AMD EPYC), summing to 3.3 min.", "Our DFT code, r²SCAN DFPT permittivity and Born charges with their ground state, 2 runs (16 atoms): 4.2 min (5×5×5 k-mesh, 10×10×10 k-mesh for the field's response in a reduced basis) and 14 min (8×8×8 k-mesh, 12×12×12 k-mesh for the field's response in a reduced basis) on 16 vCPUs.", "The learned potential PET-OMAD, relaxation, and quasi-harmonic phonons in supercells (16-atom unit cell): 2.4 min on 4 vCPUs (AMD EPYC).", "Our DFT code, r²SCAN single point with band energies, 7 runs (16 atoms, 4×4×4 k-mesh, bands at 8 k-points): 20 to 33 s each on 4 vCPUs (AMD EPYC), summing to 3.2 min.", "The learned potential PET-MAD, relaxation, and quasi-harmonic phonons in supercells (16-atom unit cell): 2.3 min on 4 vCPUs (AMD EPYC).", "Together these used 5.6 vCPU-hours."]}}